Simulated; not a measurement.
{"formula": "Sc3MgAg4", "space_group": "P4/mmm", "property": "orbital make-up of the electronic states", "method": {"name": "r²SCAN, with Löwdin's projections of the states", "program": "our DFT code", "known_error": "In our tests on 61 crystals, our DFT code and VASP agreed within 0.05 eV on a centre and 1 point on a share nine times in ten, but another choice of orbitals often changes a share by 10 to 60% of itself, and typically moves a centre by 0.1 eV, or by 0.3 for an early metal's d and 0.7 for a metal's p."}, "notes": ["Our DFT code projects the states on free atoms' orbitals, made orthogonal by Löwdin's method, and our own script averages over energy, so counts and shares are approximate.", "A shell's centre is the mean energy of the middle 80% of its filled states, over all its element's atoms, and its marks are the means around their 10% and 90% points. Its count includes its share of the bonds, so a formally empty shell has one too.", "Energies are from the Fermi level, and states are counted down to −12 eV, or −17 for Sc 3d. A shell may have gaps between its marks, so its centre is a mean and needn't be a level. Weight in a distant band can pull a mark far out, and the centre too.", "Densities of states are of both spins, and are converged to about 5%, except beside narrow peaks and in dips. Those at the Fermi level are averaged over about 0.1 eV, so beside a steep edge they take in its tail.", "The rest of the states lies in shells that aren't named, such as most elements' outer s, or in no orbital, as between the atoms. Most metals' empty p shells aren't projected on, so their neighbours' counts and shares take in part of that weight.", "The d shell of Sc is wide enough to take in part of the neighbours' states, so its weight in the filled states and at the Fermi level can be too high."], "structure": {"cell": {"a": 3.39, "c": 13.579}, "sites": [["Sc", "1a", 0, 0, 0], ["Sc", "2g", 0, 0, 0.2537], ["Mg", "1b", 0, 0, 0.5], ["Ag", "2h", 0.5, 0.5, 0.128], ["Ag", "2h", 0.5, 0.5, 0.3783]], "relaxed_in": "r²SCAN", "starting_structure": "a calculated one from the Alexandria database"}, "values": {"filled_shells": {"Sc 3d": {"electrons_per_atom": 1.9, "centre_eV": -1.77, "lower_mark_eV": -5.4, "upper_mark_eV": -0.2}, "Ag 4d": {"electrons_per_atom": 9.8, "centre_eV": -5.33, "lower_mark_eV": -5.8, "upper_mark_eV": -4.7}}, "states_at_the_fermi_level_per_eV_per_atom": 0.66, "mean_states_per_eV_per_atom_in_ranges_from_the_fermi_level": {"−1.5 to 0 eV": 0.51, "−0.3 to 0 eV": 0.66, "0 to 0.3 eV": 0.62, "0 to 1.5 eV": 0.92}, "shares_at_the_fermi_level_percent": {"Sc 3d": 59, "Ag 4d": 5, "the rest": 36}, "states_at_the_fermi_level_per_eV_per_atom_of_its_element": {"Sc 3d": 1.03, "Ag 4d": 0.065}}, "ground_state": {"method": "r²SCAN", "program": "our DFT code", "energy_above_hull_meV_per_atom": 12, "magnetic_order": "none"}, "notes_on_the_results": {"notes": ["Within 1.5 eV of the Fermi level the density of states, per eV and atom and averaged over about 0.1 eV, is highest (1.41) at +0.55 eV. It stays above half of that from +0.28 to +0.72 eV. Within 1.5 eV of the Fermi level it is lowest (0.32) at the lower end of that range."]}, "run_times": {"this_property": ["Our DFT code, r²SCAN single point with density of states (8 atoms, 363 k-points, 1,805-point k-mesh for the density of states): 12 s on 16 vCPUs (AMD EPYC)."]}}